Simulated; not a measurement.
{"formula": "C16H12Cl2CoN8", "space_group": "P-1", "property": "relaxed structure and formation energy", "method": {"name": "r²SCAN+rVV10", "program": "dft", "known_error": "On molecular and organic crystals with hydrogen in our tests, none with a Hubbard U, it put 14 formation energies 0.1 eV per atom below their measured enthalpies, and made volumes 5% too small, on average. Its competing phases and elements may have used any of our builds. Put on one zero, their energies agreed within 0.13 meV per atom in nine of ten, but about one magnetic run in fifty ended in another state."}, "notes": ["A learned potential took the relaxation's first steps, and DFT finished it. No distortion of lower symmetry was looked for, except any that an order of spins or orbitals brings, so the crystal may be unstable against one.", "The hull is built from a list of measured and predicted phases of these elements, in the same method. Most of those were relaxed by a learned potential and then loosely by DFT, which in a few left the potential's cell as it was.", "In our tests the cohesive energies of 22 transition metals missed by 0.4 eV per atom on average, and a compound carries its elements' errors in proportion.", "The formation energy leaves out zero-point energy, which matters with so much hydrogen.", "An organic compound can lie far above the hull and still keep, since its bonds change only over high barriers.", "The groups are judged by their atoms' distances, and leave out bonds to metals.", "A label such as C1 counts that element's sites, in the structure's order.", "The formation energy is relative to ferromagnetic fcc Co (lower in r²SCAN+rVV10 than its usual form), graphite, N₂ molecules, H₂ molecules and Cl₂ molecules.", "Our list of phases has no other structure of this formula, so none was compared.", "Without a U, the gap in r²SCAN+rVV10 of a compound with moments on an open d shell can be several times too narrow.", "r²SCAN+rVV10 can choose the wrong magnetic order, or give one to a crystal that really has none."], "caution": "Some of these results are doubtful; see the notes after them.", "values": {"formation_energy_eV_per_atom": 0.028, "energy_above_hull_meV_per_atom": 307, "cohesive_energy_eV_per_atom": 5.03, "band_gap_eV": 1.34, "gap_is_direct": false, "least_direct_gap_eV": 1.36, "density_g_per_cm3": 1.73, "volume_Å3_per_atom": 11.0, "magnetic_order": "ferromagnetic", "kind_of_order_is_decided_in_this_method": false, "net_moment_μB_per_formula_unit": 3.0, "covalent_groups_of_non_metals_per_formula_unit": {"C6H6ClN": 2, "C2N3": 2}, "dimensions_of_bonding": 1, "is_polar": false, "nearest_neighbours_Å": {"C–H": 1.08, "C–N": 1.17, "C–C": 1.38, "C–Cl": 1.79, "Co–N": 2.07}, "neighbours": {"Co": "6 N (2 at 2.07, 2 at 2.09 and 2 at 2.13 Å) [CoN₆ octahedron]", "C1 and C5": "1 H at 1.08 Å, 1 N at 1.34 Å and 1 C at 1.38 to 1.39 Å (N–C–C 123°)", "C2 and C3": "2 N at 1.17 to 1.29 Å (172° apart)", "C4 and C8": "1 H at 1.08 Å and 2 C at 1.38 to 1.40 Å (C–C–C 119°)", "C6": "2 H at 1.09 Å (108° apart), 1 C at 1.50 Å and 1 Cl at 1.79 Å (C–C–Cl 114°)", "C7": "3 C (1 at 1.39, 1 at 1.40 and 1 at 1.50 Å)", "N1 and N2": "1 C at 1.17 Å and 1 Co at 2.07 to 2.09 Å (C–N–Co 148 to 152°)", "N3": "2 C at 1.34 Å (118° apart) and 1 Co at 2.13 Å", "N4": "2 C at 1.29 Å (125° apart)", "H1, H2, H3, H4, H5 and H6": "1 C at 1.08 to 1.09 Å", "Cl": "1 C at 1.79 Å"}, "lowest_mixture_of_other_formulas": [{"formula": "C", "share_of_atoms": 0.359}, {"formula": "NH4Cl", "space_group": "P-43m", "share_of_atoms": 0.308, "formation_energy_eV_per_atom": -0.706, "structure_is_from": "the Materials Project"}, {"formula": "C3H6N6", "space_group": "P2_1/c", "share_of_atoms": 0.256, "formation_energy_eV_per_atom": -0.23}, {"formula": "N2", "space_group": "P4_2/mnm", "share_of_atoms": 0.051, "formation_energy_eV_per_atom": -0.047, "structure_is_from": "the Materials Project"}, {"formula": "Co", "share_of_atoms": 0.026}], "energy_above_that_mixture_meV_per_atom": 307}, "measured": ["Measured at 295 K: a = 7.291 Å, b = 7.481 Å, c = 9.007 Å, α = 104.44°, β = 96.97° and γ = 102.62° (Pei et al., Acta Crystallographica E, 2005; COD 2206849). The relaxed volume is 5.9% smaller. In the measured cell, the relaxed fractional coordinates put every atom but H within 0.26 Å of its measured place, and every H within 0.40 Å. A measured place of H is often rough, above all where it was found with X-rays, which hardly see H and put it too near the atom that it is bonded to.", "Measured: volume 11.70 Å³/atom (295 K, diffraction)."], "structure": {"cell": {"a": 7.186, "b": 7.44, "c": 8.732, "alpha": 104.83, "beta": 94.56, "gamma": 105.59}, "sites": [["Co", "1a", 0, 0, 0], ["C", "2i", 0.1248, 0.1535, 0.3634], ["C", "2i", 0.2202, 0.6813, 0.9176], ["C", "2i", 0.2361, 0.3801, 0.9247], ["C", "2i", 0.2456, 0.2225, 0.5104], ["C", "2i", 0.3829, 0.132, 0.2291], ["C", "2i", 0.4271, 0.6723, 0.3229], ["C", "2i", 0.4461, 0.2482, 0.5158], ["C", "2i", 0.4854, 0.7992, 0.629], ["N", "2i", 0.1569, 0.8095, 0.913], ["N", "2i", 0.1855, 0.2169, 0.9242], ["N", "2i", 0.1915, 0.1092, 0.2242], ["N", "2i", 0.3132, 0.5561, 0.9205], ["H", "2i", -0.0314, 0.132, 0.3548], ["H", "2i", 0.1837, 0.2539, 0.6196], ["H", "2i", 0.3316, 0.7825, 0.6329], ["H", "2i", 0.4312, 0.0943, 0.1139], ["H", "2i", 0.4227, 0.5216, 0.268], ["H", "2i", 0.4844, 0.757, 0.2427], ["Cl", "2i", 0.1786, 0.6721, 0.3265]], "relaxed_in": "r²SCAN+rVV10", "before_relaxation": {"source": "a measured one from the Crystallography Open Database", "space_group": "P-1", "cell": {"a": 7.291, "b": 7.481, "c": 9.007, "alpha": 104.44, "beta": 96.97, "gamma": 102.62}, "sites": [["Co", "1a", 0, 0, 0], ["C", "2i", 0.1338, 0.1415, 0.3574], ["C", "2i", 0.2201, 0.6707, 0.9149], ["C", "2i", 0.2272, 0.368, 0.916], ["C", "2i", 0.2562, 0.2095, 0.4999], ["C", "2i", 0.3832, 0.1389, 0.2288], ["C", "2i", 0.4173, 0.6803, 0.3345], ["C", "2i", 0.4515, 0.2435, 0.5061], ["C", "2i", 0.4841, 0.7922, 0.6332], ["N", "2i", 0.1629, 0.8038, 0.9231], ["N", "2i", 0.1712, 0.214, 0.9213], ["N", "2i", 0.1936, 0.105, 0.2215], ["N", "2i", 0.3059, 0.5352, 0.9023], ["H", "2i", 0.003, 0.12, 0.356], ["H", "2i", 0.2075, 0.2325, 0.5916], ["H", "2i", 0.3539, 0.7704, 0.6345], ["H", "2i", 0.4284, 0.1148, 0.1355], ["H", "2i", 0.4394, 0.5597, 0.2804], ["H", "2i", 0.452, 0.7692, 0.2742], ["Cl", "2i", 0.1739, 0.6451, 0.3395]]}}, "notes_on_the_results": {"notes": ["Its volume ends 6% smaller than in the measured structure from which it began. The calculation leaves out thermal and zero-point expansion.", "The strongest bonds, judged by their lengths, form chains, and the shortest contact between those is H–H at 2.41 Å. Between atoms other than H it is C–N at 3.27 Å.", "Without a learned potential's first steps, DFT ends in a similar structure, which isn't clearly lower.", "The magnetic order is undecided, since the lowest states are too close to rank with confidence. The spins lie 7.2 Å or more apart and hardly couple, so they would be paramagnetic at all but the lowest temperatures.", "With one of its ions in another spin state, the crystal lies lower than in the state to which the values belong.", "The band gap is indirect, from the zone-boundary point k = (0, 0, 0.5) to the zone-boundary point k = (0.5, 0, −0.5). Both edges of the gap belong to the minority spin. The least direct gap within one spin lies at the zone-boundary point k = (0.5, 0, −0.5). Here k is in the reciprocal axes of the conventional cell."]}, "run_times": {"relaxation_and_ground_state": ["The learned potential PET-OMat, first guess at the structure, which DFT may not use (39 atoms): 16 s on 4 vCPUs (AMD EPYC).", "r²SCAN+rVV10 single point, 33 runs: from 8 s (39 atoms, 30 k-points, light settings) to 44 s (156 atoms, 9 k-points, spin-polarised, light settings) on 16 vCPUs (AMD EPYC), summing to 11 min.", "r²SCAN+rVV10 relaxation, 11 runs (spin-polarised): from 16 s (39 atoms, 18 k-points, 2 steps) to 2.9 min (39 atoms, 45 k-points, 19 steps) on 16 vCPUs (AMD EPYC), summing to 12 min.", "r²SCAN+rVV10 single point with band energies, 2 runs (39 atoms, 120 k-points, spin-polarised): 65 s (bands at 14 k-points) and 92 s (bands at 104 k-points) on 16 vCPUs (AMD EPYC).", "r²SCAN+rVV10 single point, 2 runs (39 atoms, 120 k-points, spin-polarised): 48 to 53 s each on 16 vCPUs (AMD EPYC).", "r²SCAN+rVV10 relaxation, 2 runs (39 atoms, spin-polarised): 39 s (120 k-points, 2 steps) and 84 s (30 k-points, 16 steps) on 16 vCPUs (AMD EPYC).", "Together these used 8.0 vCPU-hours."]}}